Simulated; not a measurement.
{"material": "amorphous Sb₄₇Ge₂₃Te₃₀", "nominal_atomic_percent": {"Ge": 23.0, "Sb": 47.0, "Te": 30.0}, "how_its_cells_were_made": "A learned potential (a NEP) cooled 6 melts of about 100 atoms (starting temperature 1200 K) at 0.7 K/ps, under 0.3 GPa, and another, PET-MAD, annealed them. VASP, in r²SCAN+rVV10 without spin, then relaxed each glass's atoms and volume at 0 K. The melts were cooled under a load, which was chosen to bring six trial glasses near their measured densities. So fast a quench leaves more disorder than a real glass has, and the composition may really crystallise or unmix.", "cell": "Number 4 of 6. One cell's values scatter about the glass's.", "atoms_in_the_cell": {"Ge": 23, "Sb": 48, "Te": 30}, "structure": {"method": "A learned potential's quench, last relaxed in r²SCAN+rVV10 by our DFT code.", "cubic_cell_side_angstrom": 14.69, "positions_angstrom": {"Ge": [[7.13, 9.86, 4.55], [13.22, 13.93, 5.12], [4.55, 9.17, 7.45], [2.21, 10.02, 6.86], [1.86, 11.63, 4.97], [10.04, 8.27, 6.92], [0.69, 5.95, 12.36], [2.95, 9.49, 11.13], [6.35, 3.7, 5.69], [2.18, 12.84, 8.6], [13.08, 2.34, 11.31], [7.97, 6.89, 7.06], [9.71, 13.11, 2.95], [13.02, 10.58, 7.34], [0.52, 0.72, 5.08], [0.92, 8.22, 5.67], [0.37, 9.93, 8.54], [6.05, 3.92, 3.26], [6.78, 3.96, 9.23], [10.35, 2.12, 4.74], [11.51, 0.12, 3.6], [14.27, 11.93, 4.16], [1.9, 8.08, 12.98]], "Sb": [[7.54, 12.55, 14.11], [1.13, 2.25, 11.43], [9.68, 8.28, 1.07], [12.59, 6.11, 12.55], [11.33, 9.29, 9.0], [5.98, 1.08, 6.11], [8.39, 5.89, 13.51], [9.14, 10.38, 12.98], [4.14, 4.81, 14.51], [5.06, 11.08, 11.7], [4.62, 4.56, 7.58], [14.05, 8.57, 1.7], [4.36, 0.67, 3.14], [0.24, 9.92, 13.98], [12.97, 0.49, 1.43], [0.7, 2.28, 7.22], [1.4, 3.89, 13.91], [14.29, 6.34, 7.07], [5.84, 7.65, 5.55], [2.69, 7.0, 4.08], [13.77, 7.77, 9.5], [7.1, 12.58, 7.8], [2.11, 4.39, 5.18], [9.74, 4.28, 10.02], [7.69, 2.36, 1.68], [9.3, 6.46, 3.46], [9.46, 6.99, 11.03], [9.22, 3.16, 12.72], [7.36, 1.25, 8.67], [10.89, 0.71, 10.98], [9.75, 10.14, 5.05], [3.69, 7.67, 0.24], [12.17, 13.07, 7.5], [14.5, 12.73, 1.59], [12.08, 12.87, 10.51], [0.46, 1.93, 2.65], [3.2, 11.63, 13.85], [5.72, 5.71, 12.3], [9.35, 11.82, 10.46], [3.46, 3.39, 2.77], [14.15, 4.33, 3.89], [11.52, 11.7, 13.87], [13.32, 9.51, 4.84], [2.35, 14.2, 1.43], [4.53, 12.24, 1.59], [2.94, 14.37, 13.05], [9.56, 12.72, 6.24], [6.99, 6.79, 9.57]], "Te": [[10.38, 3.92, 2.6], [3.36, 7.67, 9.3], [8.79, 4.45, 6.35], [7.14, 9.85, 1.93], [9.71, 14.08, 0.36], [1.34, 4.87, 10.02], [11.69, 6.54, 5.84], [7.72, 13.91, 11.6], [4.1, 13.72, 10.28], [2.97, 10.28, 2.99], [6.02, 2.93, 11.57], [6.74, 9.97, 8.91], [11.47, 10.49, 1.75], [1.17, 6.3, 1.75], [12.3, 6.57, 0.79], [10.16, 1.33, 8.23], [0.16, 0.02, 8.9], [5.92, 8.68, 13.3], [2.75, 14.0, 5.57], [12.14, 3.34, 13.63], [3.76, 1.9, 7.99], [12.77, 3.07, 6.1], [5.42, 1.0, 0.43], [5.78, 11.98, 5.38], [6.61, 6.32, 2.42], [0.13, 14.39, 12.93], [12.68, 9.35, 12.44], [12.58, 4.46, 9.79], [0.96, 11.34, 10.62], [8.01, 0.53, 3.8]]}}, "density": {"method": "The volume that VASP's r²SCAN+rVV10 gave after the learned potential's quench.", "known_error": "It was about 4% under the measured density in 32 chalcogenide glasses and films.", "g_per_cm3": 5.94}, "thermal_conductivity": {"method": "Calculated by the harmonic theory of Allen and Feldman, in r²SCAN+rVV10 without spin, by our plane-wave PAW DFT code. That relaxed the cell's atoms again at its volume, to 0.003 eV/Å, and found its force constants by perturbation theory, at 300 eV and Γ. They were interpolated to 4×4×4 wavevectors. The long-ranged forces of the Born charges are left out in this cell, where the filled and empty levels at that k-point, which may be a defect's, lie within 0.5 eV, and the levels there are smeared by 0.05 eV. A mode's diffusivity sums its couplings to the others by the heat flux, and we gave that sum's delta function a Gaussian's standard deviation of 0.3 meV, which is four spacings of the lower half of the modes. The modes have Bose–Einstein statistics, and the structure is frozen at every temperature. Anharmonicity, the long free paths of sound waves, any electrons' heat and a film's interfaces are left out.", "known_error": "It usually reads low, and it failed its check on changes. For about 35 chalcogenide glasses and films at room temperature, it gave a median of about 0.75 of the measured value, and 0.6 to 1.15 for eight in ten. Most bulk selenides read about 0.7, as did Ge₂Sb₂Te₅, the best-measured film, while one laboratory's films and two Te-rich glasses mostly read high. It followed the changes among bulk Ge–Ga–Se glasses, but among like tellurides it did worse than assuming none. Other temperatures are unchecked, and many such glasses soften or crystallise below 600 K.", "at_300_k_w_per_m_k": 0.162, "along_x_y_and_z_at_300_k_w_per_m_k": [0.174, 0.161, 0.15], "by_temperature_w_per_m_k": {"100 K": 0.152, "150 K": 0.158, "200 K": 0.16, "250 K": 0.161, "300 K": 0.162, "400 K": 0.163, "500 K": 0.163, "600 K": 0.163}}, "run_times": ["r²SCAN+rVV10 relaxation, perturbation theory and Allen–Feldman sums in our DFT code (101 atoms): 3,042 s on 16 vCPUs (AMD EPYC)."]}